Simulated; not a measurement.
{"formula": "La6BiO12", "space_group": "R-3", "property": "electric field gradients and quadrupole couplings", "method": {"name": "r²SCAN", "program": "dft", "known_error": "In our tests on 74 crystals, none a known magnet or with a U, 83 quadrupole couplings lay typically 10% from the measured ones, but small ones can be far off, and in four salts with nearly degenerate d orbitals Fe's Mössbauer splittings were mostly 1.6 to 3 times too large."}, "notes": ["The gradients are for atoms at rest. Vzz is the tensor's principal value of largest size. A coupling is the size of eQVzz/h, for the isotope's tabulated quadrupole moment Q (Stone, IAEA, INDC(NDS)-0833, 2021, and for Bi arXiv:2503.19488). A site's number counts its element's sites in the structure's order. The gradients are calculated with harder PAW data than usual, which can change the gradients at elements other than Bi by about a tenth.", "Spin–orbit coupling is left out, which can move the gradients at and beside Bi. In our tests it moved some heavy elements' by next to nothing, and Bi's in Bi₂Se₃ by over half.", "The gradients are those of the magnetic state, whose order, uneven filling of the orbitals or slight distortion can give a site a gradient or an asymmetry that the structure's symmetry forbids. Where it makes a site's atoms differ, the largest is given. An NQR line leaves out the hyperfine field of that order, which would split it.", "The remaining notes are on the crystal's structure and ground state.", "Without a U, r²SCAN can turn an insulating oxide or halide with moments into a metal.", "r²SCAN can give a metal moments that are too large, or that the real one lacks, and can choose the wrong order."], "caution": "Some of these results are doubtful; see the notes after them.", "structure": {"cell": {"a": 10.46, "c": 9.962}, "sites": [["La", "18f", 0.0495, 0.2576, 0.652], ["Bi", "3a", 0, 0, 0], ["O", "18f", 0.0371, 0.2261, 0.4028], ["O", "18f", 0.0425, 0.1933, 0.8915]], "relaxed_in": "r²SCAN", "starting_structure": "a calculated one from the Alexandria database"}, "values": {"sites": {"La": {"Vzz_1e21_V_per_m2": -10.5, "asymmetry": 0.88, "isotope": "139La", "quadrupole_coupling_size_MHz": 52.3, "highest_NQR_line_MHz": 10.3}, "Bi": {"Vzz_1e21_V_per_m2": 16.6, "asymmetry": 0.0, "Vzz_axis": "along c", "isotope": "209Bi", "quadrupole_coupling_size_MHz": 169, "highest_NQR_line_MHz": 28.2}, "O1": {"Vzz_1e21_V_per_m2": 1.7, "asymmetry": 0.3, "isotope": "17O", "quadrupole_coupling_size_MHz": 1.05, "highest_NQR_line_MHz": 0.31}, "O2": {"Vzz_1e21_V_per_m2": 8.77, "asymmetry": 0.06, "isotope": "17O", "quadrupole_coupling_size_MHz": 5.43, "highest_NQR_line_MHz": 1.63}}}, "ground_state": {"method": "r²SCAN", "program": "dft", "energy_above_hull_meV_per_atom": 36, "magnetic_order": "ferromagnetic"}, "notes_on_the_results": {"notes": ["By Löwdin's projections, Bi's p orbital along the axis of Vzz holds 0.56 electrons, and the two across it 0.57 each on average. These counts move charge from anions to cations, so they compare only between sites with like neighbours, and to about 0.03 electron. So small an imbalance says little about the gradient.", "At La, O1 and O2, a coarser mesh of k-points may change the gradient by up to a quarter, or by 0.04 × 10²¹ V/m² where it is small.", "Where the asymmetry is near 1, Vzz's sign and axis say little.", "The remaining notes are on the crystal's structure and ground state.", "The ground state's Fermi level lies less than 0.1 eV below a gap of about 2.4 eV, with 1 hole between them for every 19 atoms."]}, "run_times": {"this_property": ["r²SCAN single point with electric field gradients, 2 runs (19 atoms, spin-polarised, 800 eV cutoff): 59 s (7×7×7 k-mesh) and 96 s (686 k-points) on 16 vCPUs (AMD EPYC).", "r²SCAN single point (19 atoms, 7×7×7 k-mesh, spin-polarised): 31 s on 16 vCPUs (AMD EPYC).", "Together these used 50 vCPU-minutes."]}}